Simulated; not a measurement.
{"step": "Mo(CO)6* → Mo(CO)5* + CO*", "covered_by": "CO*, 11 in the cell, or 6.6 a nm²", "face": "Mo(321)", "about": "Part of a network of reactions for the thermal atomic layer deposition of Mo on itself. The slab was cut from the crystal at rev-vdW-DF2's lattice (a = 3.149 Å), and is 8.2 Å thick, with its lowest 45% of atoms held. It has narrow (110) terraces, between close-packed steps. In rev-vdW-DF2's tests of this slab with Cl, CO and an adatom, a finer k-mesh than the energies' moved an energy of adsorption by up to 0.02 eV (0.9%), a wider cell (where the site was the same) by 0.010 eV (0.5%), and more held layers by 0.007 eV (0.4%), where the percentages are of those energies' mean size.", "method": "Plane-wave PAW DFT in our DFT code. rev-vdW-DF2 made the structures and vibrations, from starts that learned potentials proposed, and r²SCAN+rVV10, optB88-vdW and RPBE are single points on those structures. optB88-vdW is close kin to rev-vdW-DF2, so their agreement shows little. RPBE has no dispersion, so it binds large fragments too weakly, to the slab and to each other. A star marks what is adsorbed. Energies are electronic, with no zero-point energy unless they say so. PET-MAD ran with D3 dispersion. The slab is Mo99, with its lowest 45 atoms held, in a cell of 1.67 nm² by 25 Å, with a dipole correction. Its k-mesh is 2×2 shifted for structures and 2×2 shifted for energies, which are extrapolated from a Gaussian smearing of 0.2 eV. Each energy had a search for lower electronic states. rev-vdW-DF2's also tested for a magnet, and the other methods have spin only where it found one. In a bond or a structure the slab's atoms are marked (s) and the layer's (l), and z is from the slab's highest atom under the layer alone. Atoms count as bonded within 1.22 times the sum of their covalent radii plus 0.1 Å, and hollows of different stacking aren't told apart. Wavenumbers are with the slab held still, so by the reduced mass the stretch of a bond to one of its atoms is too low, by up to about half where that atom is much the lighter. The layer is held still too, so the stretch of a heavy atom's bond to one of its light atoms can be several times too low. The layer's copies are spectators, and whatever the equation names is added to them. Every structure has that same count, which stay whole on the slab but are arranged anew, and its energy is taken against the layer alone, as its own search arranged it, which needn't be the lowest way. What is added can squeeze the spectators into the rest of a small cell, which can cost more than on a wide face at this coverage. Only a metal atom that is added, bare or in a complex, may bond to spectators, and not if one of its ligands is their like. Any other bond to one counts as another species, and so as another step. Whether such a layer would form, or last at a process's temperature, isn't tested here. Each reactant and product is at its lowest found, in a cell of its own with the whole layer. But Mo(CO)6* was sought by landing the free molecule, so a lower form may lie behind a barrier. A path may pass through such a form, and the values still count from the given one.", "the_layer_alone_in_rev-vdW-DF2": {"copies_by_their_bonds": {"C to 4 Mo; O to 1 Mo": 5, "C to 3 Mo; O to 2 Mo": 4, "C to 2 Mo; O to 1 Mo": 1, "C to 3 Mo; O to 1 Mo": 1}}, "search": "The learned potential PET-MAD began 18 scans and 40 guesses with the bonds half made, tried tops in 64 further arrangements of the spectators, and refined the lowest. A further search put DFT's top on the clean face among the spectators. DFT tried only the lowest few paths, and a lower one may exist. Moves between sites, of the spectators too, are taken to be faster than the step.", "known_errors": ["Against 15 barriers of small molecules on Ru, Rh, Ir and NiAl, derived from measurements (three are those of functionals that match molecular beams, one of them RPBE), the mean absolute error was 0.41 eV (46% of the mean size) in rev-vdW-DF2, 0.50 (55%) in r²SCAN+rVV10, 0.35 (39%) in optB88-vdW and 0.16 (18%) in RPBE. On average rev-vdW-DF2 put the 7 from the gas 0.56 eV (77%) too low, the 5 splittings on the surface 0.29 eV (31%) too low and the 3 recombinations 0.28 eV (22%) too high. In rev-vdW-DF2, 29 differences between them of over 0.2 eV (0.87 on average) were 58% off, and 86% had the right sign. So rev-vdW-DF2 missed our pass mark (0.2 eV and 25%, with differences under 50% off and 85% right in sign). RPBE met it. Trends between faces are barely tested. No measured case had a halogen, a precursor or a large ligand, or was on Mo or a silicide.", "In all 26 whole reactions that were checked against tabulated enthalpies (of metal halides, carbonyls and RuO₄), all four methods put the way from the gaseous precursor to the film too far uphill, by a mean 1.6 to 1.9 eV a molecule (47% to 57% of the mean size). Their spread doesn't show this error, and how it's shared among the steps is unknown.", "That check is of clean faces. Among spectators only two values were checked, water's binding among O on Ru and CO's barrier to burning among O on Rh (with 0.44 of a layer, against the measured 0.5), and the mean absolute error was 0.18 eV (20% of the mean size) in rev-vdW-DF2, 0.33 (37%) in r²SCAN+rVV10, 0.18 (21%) in optB88-vdW and 0.27 (30%) in RPBE. These are too few for a pass.", "A lower arrangement may exist. A fragment that is no step's reactant has seldom had such a start.", "Of 161 random states and tops on covered faces, a search twice as long from another seed found one lower by over 0.1 eV for 29 (18%), by 1.12 eV at most, and only a higher one for 25. It found one for 1 of the 2 that had none.", "In 14 random cases with no spin in the narrower cells, VASP's r²SCAN+rVV10 gave the saddles' heights over their two ends within 0.008 eV of this program's on average (1.0% of their mean size), and 0.04 eV at worst."], "outcome": "On the lowest proposed path DFT found no saddle, and its start relaxed straight to the products. The top is no stationary point: DFT relaxed it with its reacting coordinates held where PET-MAD's path was highest, and with springs on any other bond within the adsorbate that was about to part.", "entrance": "PET-MAD pressed the molecule through the layer onto the slab and lifted it off in several ways, and DFT relaxed only the highest point of the lowest one or two, with the height of its centre held and springs that keep its bonds from stretching far, which can raise it. A point whose layer then moved by over 0.8 Å is passed over, so the easiest way in may be lower. It lay 4.6 Å from the slab, and at -0.20 eV against the free molecule in rev-vdW-DF2. So no clear barrier over the gas was seen, but the potential may hide one further in.", "in_rev-vdW-DF2": {"apart": {"Mo(CO)6*": "Mo to 5 Mo; C to 3 Mo (×2); O to 2 Mo (×2); C to 4 Mo; O to 3 Mo; C to 2 Mo"}, "along_the_path": {"top": {"eV_against_the_top_on_the_structures_mesh": 0.0, "parting_Mo1–C12_Å": 2.09, "bonded": "Mo to 6 Mo; C to 2 Mo; O to 1 Mo (×2); C to 3 Mo; C to 4 Mo; O to 3 Mo; C to 1 Mo"}, "after": {"eV_against_the_top_on_the_structures_mesh": -0.41, "parting_Mo1–C12_Å": 3.17, "bonded": "Mo to 6 Mo; C to 3 Mo (×2); O to 1 Mo (×2); C to 4 Mo; O to 3 Mo; C to 2 Mo"}}, "at_the_top": {"bonds_to_the_slab_Å": {"Mo1–Mo(s)": [2.9, 2.92, 2.99, 3.06, 3.08, 3.36], "C2–Mo(s)": [1.99, 2.22], "O3–Mo(s)": [2.28], "C4–Mo(s)": [2.22, 2.22, 2.22], "O5–Mo(s)": [2.04], "C10–Mo(s)": [2.17, 2.21, 2.26, 2.28], "O11–Mo(s)": [2.23, 2.25, 2.26], "C12–Mo(s)": [2.32]}, "own_bonds_Å": {"C2–O3": 1.23, "Mo1–C4": 2.19, "C4–O5": 1.31, "Mo1–C6": 2.06, "C6–O7": 1.14, "Mo1–C8": 2.0, "C8–O9": 1.15, "Mo1–C10": 2.18, "C10–O11": 1.41, "Mo1–C12": 2.09, "C12–O13": 1.18}, "bader_charge_e": -3.21, "bader_charges_e": {"Mo1": 1.14, "C2": 0.2, "O3": -1.09, "C4": -0.15, "O5": -1.03, "C6": 0.93, "O7": -1.06, "C8": 0.92, "O9": -1.07, "C10": -0.46, "O11": -1.04, "C12": 0.55, "O13": -1.04}, "work_function_eV": {"the_layer_alone": 5.54, "with_it": 5.94}, "wavenumbers_cm-1": "52 63 71 83 94 105 121 138 148 156 185 208 240 299 303 333 345 355 366 370 386 396 400 409 427 435 453 460 480 491 527 539 565 863 1165 1508 1800 2008 2037", "to_the_nearest_spectators_Å": ["O13–O(l) 2.76", "O3–O(l) 2.77", "O7–O(l) 2.87"], "structure_Å": "Mo1 0.00 0.00 0.94; C2 2.93 0.99 0.21; O3 3.53 0.96 1.29; C4 -1.13 1.86 0.76; O5 -1.58 2.69 1.68; C6 0.85 1.14 2.42; O7 1.20 1.70 3.36; C8 -1.21 -0.49 2.46; O9 -1.92 -0.79 3.31; C10 -1.53 -1.18 -0.06; O11 -2.19 -2.32 0.44; C12 1.22 -1.42 1.87; O13 1.72 -1.84 2.85; Mo(s) -0.15 -0.80 -1.84; Mo(s) 2.16 0.57 -1.57; Mo(s) -2.19 0.73 -0.83; Mo(s) 0.14 2.25 -1.02; Mo(s) -0.07 -2.90 -0.08; Mo(s) 2.21 -1.77 -0.21; Mo(s) 4.69 -0.30 -0.21; Mo(s) -2.14 3.68 -0.02; Mo(s) -2.56 -2.16 -1.75; Mo(s) -2.41 -4.46 -0.22; O(l) 3.25 -3.98 2.04; O(l) 5.78 2.56 1.11; O(l) 2.35 4.05 2.18"}}, "notes": ["Where a top lies below the reactants or the products, the barrier is only the rise to the higher of those."], "doubts": ["Some of these results are doubtful; see the notes after them."], "notes_on_the_results": {"doubts": ["In rev-vdW-DF2 2 of 4 starts of Mo(CO)6* didn't stay as they were. The lowest of those became Mo(CO)5* + CO*, 0.65 eV below the given state, which may be short-lived.", "In rev-vdW-DF2 2 of 4 starts of Mo(CO)6* on the clean face didn't stay as they were. The lowest of those became Mo(CO)4* + 2 CO*, 1.09 eV below the given state, which may be short-lived."]}, "run_times": ["a search for a fragment's layers with the learned potential PET-MAD (161 atoms): 7,889 s on 16 vCPUs (Intel Xeon).", "anneals by molecular dynamics, and relaxations with a learned potential, and not DFT (121 atoms): 131 s on one shared H100.", "relaxations with a learned potential, and not DFT (121 atoms): 2 s on one shared H100.", "rev-vdW-DF2 relaxation of a slab in our DFT code, 4 runs (121 atoms): 196 to 628 s each on 16 vCPUs (AMD EPYC, Intel Xeon).", "rev-vdW-DF2 single point on a slab in our DFT code, with a search for lower electronic states, 3 runs (121 to 134 atoms): 66 to 686 s each on 16 vCPUs (AMD EPYC, Intel Xeon).", "a search for a fragment's poses with the learned potential PET-MAD (112 atoms): 2,072 s on 16 vCPUs (Intel Xeon).", "a search for a step's saddles with the learned potential PET-MAD, 3 runs (112 to 134 atoms): 1,400 to 4,822 s each on 16 vCPUs (AMD EPYC, Intel Xeon).", "a search for a fragment's poses among spectators with the learned potential PET-MAD (134 atoms): 1,464 s on 16 vCPUs (AMD EPYC).", "rev-vdW-DF2 search for a saddle and its ends in our DFT code, with the learned potential PET-MAD choosing the steps, 3 runs (134 atoms): 775 to 3,926 s each on 16 vCPUs (AMD EPYC).", "r²SCAN+rVV10 single point on a slab in our DFT code, with a search for lower electronic states, 2 runs (121 to 134 atoms): 270 to 305 s each on 16 vCPUs (AMD EPYC).", "optB88-vdW single point on a slab in our DFT code, with a search for lower electronic states, 2 runs (121 to 134 atoms): 76 to 140 s each on 16 vCPUs (AMD EPYC, Intel Xeon).", "RPBE single point on a slab in our DFT code, with a search for lower electronic states, 2 runs (121 to 134 atoms): 57 to 180 s each on 16 vCPUs (AMD EPYC, Intel Xeon).", "rev-vdW-DF2 force constants of an adsorbate by finite differences in our DFT code, 3 runs (134 atoms): 863 to 1,901 s each on 16 vCPUs (AMD EPYC, Intel Xeon)."]}